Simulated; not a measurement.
{"formula": "Ag3Ga3SiSe8", "space_group": "P-4", "property": "large polarons", "method": {"name": "r²SCAN+rVV10, by Fröhlich's model and Feynman's solution of it, from the band masses, the Born charges and the vibrations at Γ, with the response to a field in r²SCAN", "program": "dft", "known_error": "In our tests on six simple semiconductors and halides, the electrons' coupling lay within 20% of the value that follows from measurements in five (listed by Devreese, arXiv:cond-mat/0004497) and was half of it in CuCl (whose measured phonon we took from memory), and holes, edges of d or f bands and compounds of Pb, Bi or Po weren't tested."}, "notes": ["Spin–orbit coupling is left out. Where an edge is made of the levels of Se, other than s levels, it can change that carrier's mass severalfold, and the other values change with the mass.", "Masses are in electron masses, at the polar phonons' energy from each band edge, and α is the Fröhlich coupling. The model leaves out short-range forces, which can trap a carrier whatever its α.", "Here k is in the reciprocal vectors of the cell that is given.", "The remaining notes are on the crystal's structure and ground state.", "r²SCAN+rVV10 puts Cu's and Ag's filled d levels too high, so such a compound's gap is typically 0.6 to 1.1 eV too narrow, and can close."], "caution": "Some of these results are doubtful; see the notes after them.", "structure": {"cell": {"a": 5.967, "c": 10.415}, "sites": [["Ag", "1a", 0, 0, 0], ["Ag", "2g", 0, 0.5, 0.2648], ["Ga", "1c", 0.5, 0.5, 0], ["Ga", "2g", 0, 0.5, 0.7375], ["Si", "1b", 0, 0, 0.5], ["Se", "4h", 0.2226, 0.2548, 0.6032], ["Se", "4h", 0.2504, 0.7192, 0.8683]], "relaxed_in": "r²SCAN+rVV10", "starting_structure": "a guess, made by putting other elements into another crystal's structure, and relaxing or resizing it with learned potentials"}, "values": {"electron_frohlich_coupling": 0.361, "electron_polaron_binding_meV": 9.5, "electron_polaron_mass_m_e": 0.17, "hole_frohlich_coupling": null, "hole_polaron_binding_meV": null, "hole_polaron_mass_m_e": null, "mean_longitudinal_polar_phonon_meV": 26}, "ground_state": {"method": "r²SCAN+rVV10", "program": "dft", "energy_above_hull_meV_per_atom": 3, "magnetic_order": "none"}, "notes_on_the_results": {"notes": ["ε∞ is 7.08 and ε₀ is 9.69, and 1/ε∞ − 1/ε₀, as a mean over directions, is 0.0381. The longitudinal polar modes that screen most lie between 9 and 54 meV. One mean stands for them only roughly.", "Electrons, at Γ: the conductivity mass is 0.16, and α uses ⟨√m⟩² = 0.16. Summed over the polar modes, α is 0.36, and with a mean phonon of 26 meV the length √(ħ/2mω) is 30.4 Å. The polaron is bound by 9.5 meV, and its mass is 0.17.", "Holes, at a point near k = (0.1, 0.23, 0.5): the conductivity mass is 1.0, and α uses ⟨√m⟩² = 1.3. Summed over the polar modes, α is 1.02, and with a mean phonon of 26 meV the length √(ħ/2mω) is 10.8 Å. The polaron is bound by 26.8 meV, and its mass is 1.3. With the band's anisotropy, the coupling is taken to add to the polaron's mass as α = 1.27 would in a round band. By direction and band, the masses run from about 0.53 to 4.9 or more, so one mass stands for them only roughly. None of these numbers for the holes counts as a value, since in r²SCAN+rVV10 another valley at Γ, or a flat stretch of the band, lies within 0.05 eV of their edge, and the model leaves that out.", "With so narrow a calculated gap, ε∞ and a light band's mass can be far off, and the polarons' values with them."]}, "run_times": {"this_property": ["r²SCAN+rVV10 finite-difference Γ-point phonons with their ground state (15 atoms, 75 k-points): 7.9 min on 16 vCPUs (Intel Xeon).", "r²SCAN DFPT permittivity and Born charges with their ground state (15 atoms, 75 k-points, further k-points of its own for the field's response): 93 s on 16 vCPUs (Intel Xeon).", "r²SCAN+rVV10 single point with band energies, 4 runs (15 atoms, 36 k-points): from 15 s (bands at 23 k-points) to 96 s (bands at 197 k-points) on 16 vCPUs (Intel Xeon), summing to 2.5 min.", "r²SCAN+rVV10 single point with band energies, 2 runs (15 atoms, 36 k-points): 29 s (bands at 1 k-point) and 52 s (bands at 15 k-points) on 4 vCPUs (Intel Xeon).", "Together these used 3.3 vCPU-hours."]}}